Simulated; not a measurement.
{"formula": "Ba2InSb2", "space_group": "Cmc2_1", "property": "relaxed structure and formation energy", "method": {"name": "r²SCAN+rVV10", "program": "dft"}, "notes": ["A learned potential took the relaxation's first steps, and DFT finished it. No distortion of lower symmetry was looked for, except any that an order of spins or orbitals brings, so the crystal may be unstable against one.", "The values with spin–orbit coupling rest on a further run, with no atom moved. All the others leave it out.", "The hull is built from a list of measured and predicted phases of these elements, in the same method. Most of those were relaxed by a learned potential and then loosely by DFT, which in a few left the potential's cell as it was.", "The states at the Fermi level are averaged over about 0.1 eV.", "A label such as Ba1 counts that element's sites, in the structure's order.", "The formation energy is relative to bcc Ba, fcc In and rhombohedral Sb.", "Our list of phases has no other structure of this formula, so none was compared."], "structure": {"cell": {"a": 4.783, "b": 17.908, "c": 9.274}, "sites": [["Ba", "4a", 0, 0.0375, 0], ["Ba", "4a", 0, 0.1981, 0.3616], ["In", "4a", 0, 0.408, 0.145], ["Sb", "4a", 0, 0.1758, 0.7361], ["Sb", "4a", 0, 0.4451, 0.786]], "relaxed_in": "r²SCAN+rVV10", "before_relaxation": {"source": "a calculated one from the Alexandria database", "space_group": "Cmc2_1", "cell": {"a": 4.895, "b": 18.198, "c": 9.265}, "sites": [["Ba", "4a", 0, 0.0361, 0], ["Ba", "4a", 0, 0.2, 0.3607], ["In", "4a", 0, 0.4083, 0.145], ["Sb", "4a", 0, 0.1742, 0.7358], ["Sb", "4a", 0, 0.4429, 0.7895]]}}, "values": {"formation_energy_eV_per_atom": -0.975, "energy_above_hull_meV_per_atom": 85, "cohesive_energy_eV_per_atom": 3.51, "band_gap_eV": 0.0, "states_at_fermi_level_per_eV_per_atom": 0.31, "unenhanced_sommerfeld_coefficient_mJ_per_K2_per_mol_of_atoms": 0.74, "density_g_per_cm3": 5.29, "volume_Å3_per_atom": 39.72, "magnetic_order": "none", "formation_energy_with_spin_orbit_eV_per_atom": -0.978, "band_gap_with_spin_orbit_eV": 0.0, "states_at_fermi_level_with_spin_orbit_per_eV_per_atom": 0.3, "dimensions_of_bonding": 3, "is_polar": true, "nearest_neighbours_Å": {"In–Sb": 2.94, "Ba–Sb": 3.48}, "neighbours": {"Ba1": "5 Sb (1 at 3.48, 2 at 3.52 and 2 at 3.58 Å), 2 In at 3.59 Å and 2 Ba at 4.41 and 4.42 Å [2 more In at 4.18 Å]", "Ba2": "5 Sb (2 at 3.49, 1 at 3.50 and 2 at 3.58 Å), 3 In (2 at 4.03 and 1 at 4.26 Å) and 2 Ba at 4.41 and 4.42 Å", "In": "4 Sb (1 at 2.94, 2 at 2.95 and 1 at 3.40 Å) and 4 Ba (2 at 3.59 and 2 at 4.03 Å)", "Sb1": "2 In at 2.95 Å (109° apart) and 4 Ba (1 at 3.48, 2 at 3.49 and 1 at 3.50 Å)", "Sb2": "2 In at 2.94 and 3.40 Å and 6 Ba (2 at 3.52 and 4 at 3.58 Å)"}, "lowest_mixture_of_other_formulas": [{"formula": "Ba5In4Sb6", "space_group": "Pmmn", "share_of_atoms": 0.605, "formation_energy_eV_per_atom": -0.953, "structure_is_from": "the Materials Project"}, {"formula": "Ba11InSb9", "space_group": "Iba2", "share_of_atoms": 0.368, "formation_energy_eV_per_atom": -1.273, "structure_is_by_analogy": true}, {"formula": "BaIn4", "space_group": "I4/mmm", "share_of_atoms": 0.026, "formation_energy_eV_per_atom": -0.516, "structure_is_from": "the Materials Project"}], "energy_above_that_mixture_meV_per_atom": 85}, "notes_on_the_results": {"notes": ["No moments survive from a start with parallel spins."], "on_the_method": {"known_error": "On compounds with a large volume per atom in our tests, it missed measured formation enthalpies by 0.06 eV per atom and volumes by 1.7% on average. Its competing phases and elements may have used any of our builds. Put on one zero, their energies agreed within 0.13 meV per atom in nine of ten, but about one magnetic run in fifty ended in another state."}}, "run_times": {"relaxation_and_ground_state": ["The learned potential PET-MAD, first guess at the structure, which DFT may not use (10 atoms): 13 s on 4 vCPUs (AMD EPYC).", "r²SCAN+rVV10 single point, 2 runs (10 atoms): 19 s (80 k-points, light settings) and 21 s (24 k-points, spin-polarised) on 4 vCPUs (AMD EPYC).", "r²SCAN+rVV10 single point (10 atoms, 80 k-points, spin-polarised, light settings): 10 s on 16 vCPUs (AMD EPYC).", "r²SCAN+rVV10 relaxation, 2 runs (10 atoms): 20 s (270 k-points, 2 steps) and 27 s (120 k-points, 8 steps) on 16 vCPUs (AMD EPYC).", "r²SCAN+rVV10 single point with band energies (10 atoms, 144 k-points, bands at 142 k-points): 26 s on 16 vCPUs (AMD EPYC).", "r²SCAN+rVV10 single point with density of states (10 atoms, 48 k-points, 384-point k-mesh for the density of states): 18 s on 16 vCPUs (AMD EPYC).", "r²SCAN+rVV10+SOC single point with density of states (10 atoms, 48 k-points, 384-point k-mesh for the density of states): 53 s on 16 vCPUs (AMD EPYC).", "Together these used 45 vCPU-minutes."]}}